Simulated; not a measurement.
{"series": "A metal's adatom takes a ligand from the terrace and desorbs (the element that it takes: H; the atoms of that element that it already has: 0; its other ligands, which are O atoms: 0; the atoms of that element on the cell's terrace: 1)", "what_changes": "the metal and its face", "about": "These values are gathered from the members' own records, and the series may have further members that aren't given here. A pair of members is compared in the methods that have both. The methods disagree on it if two put it in opposite orders, each by more than any stated margin, and it's otherwise too close to tell if one is within that margin. Signs are counted likewise. A percentage is null where the mean size is within the margin. Agreement between methods doesn't show that they're right.", "quantities": [{"quantity": "the barrier to the ligand's uptake, from the lowest earlier minimum, in eV", "methods_and_checks": ["Plane-wave PAW DFT on slabs in the DFT code, with no zero-point terms. A learned potential proposed the structures, r²SCAN+rVV10 converged them, and any other method is a single point on those. This sort of step hasn't been checked against measurements. In a related check of 14 measured bonds of H, O, Cl and I atoms to metals, r²SCAN+rVV10 overbound by a mean 12% (28% in the four with a halogen), where RPBE erred by 5%. RPBE has no dispersion term, so can put a state that dispersion binds, as it does a large adsorbed molecule, far too high. The methods' agreement is therefore also counted without it. Each member's path starts from just one arrangement. So a difference of several tenths of an eV, or as much as a barrier itself, may only reflect the side from which the ligand comes, or a missed path."], "members": [{"member": "Al on Al(111)", "note": "The barrier's saddle is that of the approach across the terrace, with the new bond's atoms still 3.6 Å apart. Its path ends 0.18 eV above the lowest adsorbed product found.", "r²SCAN+rVV10": 0.13, "rev-vdW-DF2": 0.08, "RPBE": 0.07}, {"member": "Cu on Cu(100)", "note": "The barrier counts from before a move of 2.5 Å to the path's start, whose own saddle wasn't located. ", "r²SCAN+rVV10": 0.22, "rev-vdW-DF2": 0.22, "RPBE": 0.23}, {"member": "Cu on Cu(111)", "note": "One of its adsorbed product's ligands still sits in a hollow of the terrace. The barrier counts from before a move of 2.6 Å to the path's start, whose own saddle wasn't located.", "r²SCAN+rVV10": 0.23, "rev-vdW-DF2": 0.24, "RPBE": 0.24}], "agreement": {"margin": 0.03, "all methods but RPBE": {"on_each_member's_sign": {"agree": 3, "disagree": 0}, "on_each_pair's_order": {"agree": 2, "disagree": 0, "too_close_to_tell": 1}}, "all methods": {"on_each_member's_sign": {"agree": 3, "disagree": 0}, "on_each_pair's_order": {"agree": 2, "disagree": 0, "too_close_to_tell": 1}}, "rev-vdW-DF2 against r²SCAN+rVV10": {"on_each_member's_sign": {"agree": 3, "disagree": 0}, "on_each_pair's_order": {"agree": 2, "disagree": 0, "too_close_to_tell": 1}, "mean_difference": -0.0133, "mean_absolute_difference_as_percent_of_the_mean_size": 10.3, "mean_absolute_difference_in_changes_between_members_as_percent_of_their_mean_size": 60.0}, "RPBE against r²SCAN+rVV10": {"on_each_member's_sign": {"agree": 3, "disagree": 0}, "on_each_pair's_order": {"agree": 2, "disagree": 0, "too_close_to_tell": 1}, "mean_difference": -0.0133, "mean_absolute_difference_as_percent_of_the_mean_size": 13.8, "mean_absolute_difference_in_changes_between_members_as_percent_of_their_mean_size": 70.0}}}, {"quantity": "the reaction energy of the ligand's uptake, to the lowest adsorbed product found, in eV", "methods_and_checks": ["Plane-wave PAW DFT on slabs in the DFT code, with no zero-point terms. A learned potential proposed the structures, r²SCAN+rVV10 converged them, and any other method is a single point on those. This sort of step hasn't been checked against measurements. In a related check of 14 measured bonds of H, O, Cl and I atoms to metals, r²SCAN+rVV10 overbound by a mean 12% (28% in the four with a halogen), where RPBE erred by 5%. RPBE has no dispersion term, so can put a state that dispersion binds, as it does a large adsorbed molecule, far too high. The methods' agreement is therefore also counted without it."], "members": [{"member": "Al on Al(111)", "r²SCAN+rVV10": -0.51, "rev-vdW-DF2": -0.44, "RPBE": -0.57}, {"member": "Cu on Cu(100)", "r²SCAN+rVV10": 0.14, "rev-vdW-DF2": 0.15, "RPBE": 0.17}, {"member": "Cu on Cu(111)", "note": "One of its adsorbed product's ligands still sits in a hollow of the terrace.", "r²SCAN+rVV10": 0.21, "rev-vdW-DF2": 0.23, "RPBE": 0.24}], "agreement": {"margin": 0.03, "all methods but RPBE": {"on_each_member's_sign": {"agree": 3, "disagree": 0}, "on_each_pair's_order": {"agree": 3, "disagree": 0}}, "all methods": {"on_each_member's_sign": {"agree": 3, "disagree": 0}, "on_each_pair's_order": {"agree": 3, "disagree": 0}}, "rev-vdW-DF2 against r²SCAN+rVV10": {"on_each_member's_sign": {"agree": 3, "disagree": 0}, "on_each_pair's_order": {"agree": 3, "disagree": 0}, "mean_difference": 0.0333, "mean_absolute_difference_as_percent_of_the_mean_size": 11.6, "mean_absolute_difference_in_changes_between_members_as_percent_of_their_mean_size": 8.3}, "RPBE against r²SCAN+rVV10": {"on_each_member's_sign": {"agree": 3, "disagree": 0}, "on_each_pair's_order": {"agree": 3, "disagree": 0}, "mean_difference": 0.0, "mean_absolute_difference_as_percent_of_the_mean_size": 14.0, "mean_absolute_difference_in_changes_between_members_as_percent_of_their_mean_size": 12.5}}}, {"quantity": "the desorption energy of the lowest adsorbed product found, in eV", "methods_and_checks": ["Plane-wave PAW DFT on slabs in the DFT code, with no zero-point terms. A learned potential proposed the structures, r²SCAN+rVV10 converged them, and any other method is a single point on those. This sort of step hasn't been checked against measurements. In a related check of 14 measured bonds of H, O, Cl and I atoms to metals, r²SCAN+rVV10 overbound by a mean 12% (28% in the four with a halogen), where RPBE erred by 5%. RPBE has no dispersion term, so can put a state that dispersion binds, as it does a large adsorbed molecule, far too high. The methods' agreement is therefore also counted without it."], "members": [{"member": "Al on Al(111)", "r²SCAN+rVV10": 2.43, "rev-vdW-DF2": 2.05, "RPBE": 1.84}, {"member": "Cu on Cu(100)", "r²SCAN+rVV10": 3.03, "rev-vdW-DF2": 2.43, "RPBE": 1.85}, {"member": "Cu on Cu(111)", "note": "One of its adsorbed product's ligands still sits in a hollow of the terrace.", "r²SCAN+rVV10": 2.64, "rev-vdW-DF2": 2.09, "RPBE": 1.53}], "agreement": {"margin": 0.03, "all methods but RPBE": {"on_each_member's_sign": {"agree": 3, "disagree": 0}, "on_each_pair's_order": {"agree": 3, "disagree": 0}}, "all methods": {"on_each_member's_sign": {"agree": 3, "disagree": 0}, "on_each_pair's_order": {"agree": 1, "disagree": 1, "too_close_to_tell": 1}}, "rev-vdW-DF2 against r²SCAN+rVV10": {"on_each_member's_sign": {"agree": 3, "disagree": 0}, "on_each_pair's_order": {"agree": 3, "disagree": 0}, "mean_difference": -0.51, "mean_absolute_difference_as_percent_of_the_mean_size": 18.9, "mean_absolute_difference_in_changes_between_members_as_percent_of_their_mean_size": 36.7}, "RPBE against r²SCAN+rVV10": {"on_each_member's_sign": {"agree": 3, "disagree": 0}, "on_each_pair's_order": {"agree": 1, "disagree": 1, "too_close_to_tell": 1}, "mean_difference": -0.96, "mean_absolute_difference_as_percent_of_the_mean_size": 35.6, "mean_absolute_difference_in_changes_between_members_as_percent_of_their_mean_size": 98.3}}}, {"quantity": "the reaction energy, to the product in the gas, in eV", "methods_and_checks": ["Plane-wave PAW DFT on slabs in the DFT code, with no zero-point terms. A learned potential proposed the structures, r²SCAN+rVV10 converged them, and any other method is a single point on those. This sort of step hasn't been checked against measurements. In a related check of 14 measured bonds of H, O, Cl and I atoms to metals, r²SCAN+rVV10 overbound by a mean 12% (28% in the four with a halogen), where RPBE erred by 5%. RPBE has no dispersion term, so can put a state that dispersion binds, as it does a large adsorbed molecule, far too high. The methods' agreement is therefore also counted without it."], "members": [{"member": "Al on Al(111)", "r²SCAN+rVV10": 1.92, "rev-vdW-DF2": 1.61, "RPBE": 1.27}, {"member": "Cu on Cu(100)", "r²SCAN+rVV10": 3.17, "rev-vdW-DF2": 2.58, "RPBE": 2.02}, {"member": "Cu on Cu(111)", "note": "One of its adsorbed product's ligands still sits in a hollow of the terrace.", "r²SCAN+rVV10": 2.85, "rev-vdW-DF2": 2.32, "RPBE": 1.77}], "agreement": {"margin": 0.03, "all methods but RPBE": {"on_each_member's_sign": {"agree": 3, "disagree": 0}, "on_each_pair's_order": {"agree": 3, "disagree": 0}}, "all methods": {"on_each_member's_sign": {"agree": 3, "disagree": 0}, "on_each_pair's_order": {"agree": 3, "disagree": 0}}, "rev-vdW-DF2 against r²SCAN+rVV10": {"on_each_member's_sign": {"agree": 3, "disagree": 0}, "on_each_pair's_order": {"agree": 3, "disagree": 0}, "mean_difference": -0.477, "mean_absolute_difference_as_percent_of_the_mean_size": 18.0, "mean_absolute_difference_in_changes_between_members_as_percent_of_their_mean_size": 22.4}, "RPBE against r²SCAN+rVV10": {"on_each_member's_sign": {"agree": 3, "disagree": 0}, "on_each_pair's_order": {"agree": 3, "disagree": 0}, "mean_difference": -0.96, "mean_absolute_difference_as_percent_of_the_mean_size": 36.3, "mean_absolute_difference_in_changes_between_members_as_percent_of_their_mean_size": 40.0}}}]}